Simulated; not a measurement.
{"formula": "Ta5VMn4", "space_group": "P4/mmm", "property": "plasma frequency and Fermi velocity", "method": {"name": "r²SCAN", "program": "The DFT code and BoltzTraP2 26.3.1", "known_error": "In our tests on 28 metals, its plasma frequencies missed the measured ones by 13% in the median and were mostly too high, most of all in the magnets Fe and FeSn, at 1.7 and 2.6 times the measured."}, "notes": ["BoltzTraP2 interpolated the bands from 3232 irreducible k-points. The sums over the Fermi surface are at 300 K, without spin–orbit coupling. The plasma frequency is Drude's, unscreened. All electrons are taken to have one mean free path λ, which isn't calculated. Correlations that make electrons heavier are left out.", "These are the figures of the magnetic order that is given, and can change much with that order.", "The remaining notes are on the crystal's structure and ground state.", "r²SCAN can give a metal moments that are too large, or that the real one lacks, and can choose the wrong order."], "values": {"plasma_frequency_eV": 4.03, "rms_fermi_velocity_1e5_m_per_s": 4.77, "resistivity_times_mean_free_path_1e-16_ohm_m2": 15.3, "lowest_plasma_frequency_eV": 3.32, "highest_plasma_frequency_eV": 4.34, "resistivity_times_mean_free_path_along_best_axis_1e-16_ohm_m2": 13.1, "resistivity_times_mean_free_path_along_worst_axis_1e-16_ohm_m2": 22.6}, "structure": {"cell": {"a": 3.055, "c": 15.477}, "sites": [["Ta", "1a", 0, 0, 0], ["Ta", "2g", 0, 0, 0.1964], ["Ta", "2g", 0, 0, 0.3927], ["V", "1d", 0.5, 0.5, 0.5], ["Mn", "2h", 0.5, 0.5, 0.0981], ["Mn", "2h", 0.5, 0.5, 0.2945]], "relaxed_in": "r²SCAN", "starting_structure": "a calculated one from the Alexandria database"}, "ground_state": {"method": "r²SCAN", "program": "dft", "energy_above_hull_meV_per_atom": 32, "magnetic_order": "antiferromagnetic"}, "notes_on_the_results": {"notes": ["The plasma frequency is 4.34 eV in the ab plane and 3.32 along c, with a root mean square of 4.03. On their own k-mesh, these sums have 0.39 states per eV and atom at the Fermi level.", "The resistivity times λ is 13.1 × 10⁻¹⁶ Ω m² in the ab plane and 22.6 along c, with a harmonic mean of 15.3."]}, "run_times": {"this_property": ["r²SCAN single point with band energies, 24 runs (20 atoms, 324 k-points, spin-polarised): from 40 s (bands at 40 k-points) to 2.5 min (bands at 320 k-points) on 16 vCPUs, summing to 33 min.", "BoltzTraP2, band interpolation and Boltzmann transport, 5 runs (20 atoms): from 7 s (26 bands, 84 irreducible k-points) to 18 s (30 bands, 1,224 irreducible k-points) on 4 vCPUs (Intel Xeon), summing to 52 s.", "BoltzTraP2, band interpolation and Boltzmann transport (20 atoms, 30 bands, 3,232 irreducible k-points): 58 s on 32 vCPUs (Intel Xeon).", "Together these used 9.4 vCPU-hours."]}}